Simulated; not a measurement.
{"formula": "Sr3GaAl", "space_group": "Pmmn", "property": "plasma frequency and Fermi velocity", "method": {"name": "r²SCAN", "program": "The DFT code and BoltzTraP2 26.3.1", "known_error": "In our tests on 28 metals, its plasma frequencies missed the measured ones by 13% in the median and were mostly too high, most of all in the magnets Fe and FeSn, at 1.7 and 2.6 times the measured."}, "notes": ["BoltzTraP2 interpolated the bands from 690 irreducible k-points. The sums over the Fermi surface are at 300 K, without spin–orbit coupling. The plasma frequency is Drude's, unscreened. All electrons are taken to have one mean free path λ, which isn't calculated. Correlations that make electrons heavier are left out.", "These are the figures of the magnetic order that is given, and can change much with that order."], "values": {"plasma_frequency_eV": 1.88, "rms_fermi_velocity_1e5_m_per_s": 3.44, "resistivity_times_mean_free_path_1e-16_ohm_m2": 52.7, "lowest_plasma_frequency_eV": 1.24, "highest_plasma_frequency_eV": 2.16, "resistivity_times_mean_free_path_along_best_axis_1e-16_ohm_m2": 37.0, "resistivity_times_mean_free_path_along_worst_axis_1e-16_ohm_m2": 107}, "structure": {"origin_choice": 2, "cell": {"a": 4.304, "b": 10.008, "c": 8.72}, "sites": [["Sr", "2a", 0.25, 0.25, 0.051], ["Sr", "4e", 0.25, 0.5502, 0.3155], ["Ga", "2b", 0.25, 0.75, 0.66], ["Al", "2a", 0.25, 0.25, 0.489]], "relaxed_in": "r²SCAN", "starting_structure": "a calculated one from the Alexandria database"}, "ground_state": {"method": "r²SCAN", "program": "dft", "energy_above_hull_meV_per_atom": null, "magnetic_order": "antiferromagnetic"}, "notes_on_the_results": {"notes": ["The plasma frequency is 2.16 eV along a, 2.09 along c and 1.24 along b, with a root mean square of 1.88. On their own k-mesh, these sums have 0.43 states per eV and atom at the Fermi level.", "The resistivity times λ is 37.0 × 10⁻¹⁶ Ω m² along a, 48.6 along c and 107 along b, with a harmonic mean of 52.7.", "The remaining notes are on the crystal's structure and ground state.", "The spin density's absolute value adds up to 1.23 μB per formula unit, and the moments within atomic spheres, without their signs, to 0.13. Before it's relaxed, this state lies 11.2 meV per atom below the one without spin. DFT often gives a metal weak moments that the real one lacks, so this one's may not be real.", "The lowest ferrimagnetic state lies 6.9 meV per atom above this one, with the full k-points and before either is relaxed.", "The energy above the hull has no value, since the competing phases weren't searched for spins that no one atom holds, which could lower them too. The crystal's state without spin lies at least 76 meV per atom above the hull, by our list of measured and predicted phases in the same method, and perhaps much more."]}, "run_times": {"this_property": ["r²SCAN single point with band energies, 2 runs (10 atoms, 270 k-points, spin-polarised): 4.1 min (bands at 108 k-points) and 4.5 min (bands at 46 k-points) on 4 vCPUs (Intel Xeon).", "r²SCAN single point with band energies, 5 runs (10 atoms, 270 k-points, spin-polarised): from 68 s (bands at 320 k-points) to 2.7 min (bands at 690 k-points) on 16 vCPUs (Intel Xeon), summing to 9.7 min.", "BoltzTraP2, band interpolation and Boltzmann transport, 4 runs (10 atoms, 14 bands): from 5 s (46 irreducible k-points) to 11 s (690 irreducible k-points) on 4 vCPUs, summing to 26 s.", "Together these used 3.2 vCPU-hours."]}}